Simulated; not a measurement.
{"formula": "C10H10AuClN2S2", "space_group": "C2/c", "property": "band gap", "method": {"name": "HSE06, without phonons or spin–orbit coupling, but for the values that name the coupling", "program": "dft", "known_error": ""}, "notes": ["HSE06's band edges were sought on its k-mesh, at points where the ground state's bands lie at or near their edges, and where its own levels pointed to a narrower gap. So a place that symmetry doesn't fix is usually taken from those bands, and is only rough.", "The change that spin–orbit coupling makes to the gap is from HSE06 made self-consistent with it.", "Coordinates of k are in the reciprocal axes of the conventional cell."], "structure": {"cell": {"a": 10.021, "b": 10.643, "c": 11.61, "beta": 97.54}, "sites": [["N", "8f", 0.2135, 0.0669, 0.3977], ["H", "8f", 0.013, 0.3161, 0.8586], ["H", "8f", 0.1303, 0.0251, 0.3487], ["H", "8f", 0.1317, 0.0435, 0.5517], ["H", "8f", 0.1651, 0.3726, 0.3267], ["H", "8f", 0.1977, 0.4053, 0.7507], ["Au", "4c", 0.25, 0.25, 0], ["C", "8f", 0.0564, 0.3397, 0.4738], ["C", "8f", 0.0673, 0.3499, 0.5958], ["C", "8f", 0.1676, 0.3799, 0.4201], ["C", "8f", 0.1829, 0.3966, 0.6569], ["C", "8f", 0.2198, 0.0737, 0.514], ["S", "8f", 0.081, 0.2774, 0.1121], ["Cl", "4e", 0, 0.9157, 0.25]], "relaxed_in": "r²SCAN+rVV10", "starting_structure": "a measured one from the Crystallography Open Database"}, "values": {"band_gap_eV": 3.1, "gap_type": "indirect", "valence_top_at": "near k = (0.48, 0, −0.26)", "conduction_bottom_at": "zone-boundary point k = (0, 1, 0)", "least_direct_gap_eV": 3.21, "least_direct_gap_at": "near k = (0.58, 0, −0.11)", "band_gap_with_spin_orbit_eV": 3.06, "least_direct_gap_with_spin_orbit_eV": 3.18}, "ground_state": {"method": "r²SCAN+rVV10", "program": "dft", "energy_above_hull_meV_per_atom": 188, "band_gap_eV": 2.39, "band_gap_with_spin_orbit_eV": 2.35, "magnetic_order": "none"}, "run_times": {"this_property": ["HSE06 single point with band energies (52 atoms, 18 k-points, bands at 6 k-points): 21 s on 32 vCPUs (AMD EPYC).", "HSE06 single point with band energies (52 atoms, 9 k-points, bands at 4 k-points): 49 s on 16 vCPUs (Intel Xeon).", "HSE06+SOC single point with band energies (52 atoms, 9 k-points, bands at 4 k-points): 3.1 min on 32 vCPUs (Intel Xeon).", "Together these used 2.0 vCPU-hours."]}}